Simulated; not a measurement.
{"formula": "Ag3PSe4", "space_group": "Pmn2_1", "property": "point defect", "of": {"defect": "interstitial Se"}, "method": {"name": "r²SCAN supercell at one k-point, searched from several starting structures in PBEsol, corrected for its size, and set against HSE06's band edges", "program": "VASP 6.6.1, with our DFT code for the band edges and the permittivity, and pydefect 0.10.1 for the correction", "known_error": "This sort of defect wasn't checked systematically, but donors' levels deeper than 0.1 eV were 0.4 eV from measured ones on average, and anion vacancies' 0.6 eV; formation energies were 0.5 eV off for Schottky and Frenkel pairs, nearly all in halides, and a like calculation of neutral oxygen vacancies was 0.8 eV off."}, "notes": ["Charges from +2 to −2 were calculated, in a supercell of 48 atoms whose images lie 9.9 Å apart. There, at one mean-value k-point, away from Γ, VASP relaxed 15 defect structures with PBEsol, and then, with r²SCAN, the best at each charge that the defect held. A relaxation stops, often at its first step in the second functional, once it is predicted to gain under 4 meV more in the first or 8 meV in the second, and that gain is counted. One that runs out of steps may have up to 50 meV left. The size correction (after Kumagai and Oba) uses a static permittivity of 10.7 to 11.8 by axis.", "Each charge's spin was chosen in PBEsol, at a k-point that splits degenerate levels, so a higher one may be the true one. Only its likeliest places were calculated, so a lower one may have been missed. Only the nearest neighbours are listed, so longer bonds may be left out.", "The remaining notes are on the crystal's structure and ground state.", "r²SCAN puts Cu's and Ag's filled d levels too high, so such a compound's gap is typically 0.6 to 1.1 eV too narrow, and can close."], "caution": "Some of these results are doubtful; see the notes after them.", "structure": {"cell": {"a": 7.959, "b": 7.343, "c": 6.674}, "sites": [["Ag", "2a", 0, 0.1622, 0], ["Ag", "4b", 0.2045, 0.2793, 0.3778], ["P", "2a", 0, 0.7984, 0.4077], ["Se", "2a", 0, 0.0645, 0.5694], ["Se", "2a", 0, 0.8105, 0.0744], ["Se", "4b", 0.2252, 0.6372, 0.5032]], "relaxed_in": "r²SCAN", "starting_structure": "a calculated one from the Materials Project"}, "values": {"stable_charges": null, "transition_levels": null, "formation_energy_with_fermi_level_at_valence_band_top_eV": null, "formation_energy_with_fermi_level_in_mid_gap_eV": null}, "ground_state": {"method": "r²SCAN", "program": "our DFT code", "energy_above_hull_meV_per_atom": 2, "magnetic_order": "none"}, "notes_on_the_results": {"notes": ["The band edges are HSE06's, by our DFT code, 1.4 eV apart. Aligned by the mean electrostatic potential, HSE06's valence-band top lies 0.38 eV below r²SCAN's, and its conduction-band bottom 0.21 eV above r²SCAN's, whose gap is 0.82 eV with the supercell's settings. Unless it is said below, a deep level stays put while those edges move, so its depth changes by that edge's shift.", "The defect's levels aren't settled, since at a charge of +1 and −2 the whole cell rearranged. Started from the same rearrangement, the perfect supercell gains nothing that matters in PBEsol, so the rearrangement is the defect's own, and reaches too far for this cell.", "The study goes on without counting those runs of the defect, so none of the numbers below is settled. That leaves no calculated state at a charge of −2, though one there may be stable. It may lie far lower, so any formation energy below may be far too high, and any charge beyond those that were calculated is a guess. As the Fermi level rises through the gap, the defect's charge goes from +2 to +1, then 0. (+2/+1) lies 0.20 eV above the valence-band top and 1.20 eV below the conduction-band bottom. (+1/0) lies 0.28 eV above the valence-band top and 1.12 eV below the conduction-band bottom. But one of the defect's orbitals is on the border between those that move with their band edge and those that don't, which leaves its level (+2/+1) unsettled.", "At a charge of 0, it has 1 Se at 2.37 Å and 2 Ag at 2.57 to 2.67 Å, and one Se atom has moved 1.1 Å away from it. At a charge of +1, with one unpaired electron and 41% of the atoms' spin on two Se and one Ag, it has 1 Se at 2.33 Å and 2 Ag at 2.53 to 2.64 Å, and one Se atom has moved 1.0 Å away from it. At a charge of +2, it has 1 Se at 2.32 Å and 2 Ag at 2.60 to 2.65 Å, and one Se atom has moved 1.0 Å away from it.", "Formation energy, not settled: 1.20 eV with the Fermi level in mid-gap (0.72 eV at the valence-band top and 1.20 eV at the conduction-band bottom), under the conditions of growth that favour the defect most, with a chemical potential, counted from the element at 0 K, of 0.00 eV for Se, in equilibrium with solid AgSe₂ (structure by analogy) and solid Ag₂PSe₃ from the Materials Project. These energies put the crystal 2 meV per atom above its competing phases of other formulas, which is within the functional's error, so it is taken as level with them, which narrows the chemical potentials' range or fixes them.", "At a charge of +1 the defect can capture an electron from the conduction-band bottom, which frees 1.12 eV. Its luminescence isn't settled, since its level (+1/0) turns on whether one of its orbitals moves with a band edge, which is in doubt, so these numbers are only for information. The atoms then move, by 6.8 amu^½ Å in mass-weighted distance, and give 0.16 eV to phonons, so the emission peaks at 0.96 eV. Of that relaxation, 0.05 eV is the correction for the cell's size, mostly for the ions' polarisation beyond it. The motion and its forces are only those within the cell. By the forces that set off that motion, the phonons' mean energy is 17 meV, and so the Huang–Rhys factor is 9.2. That makes the band 0.12 eV wide at half its height in the cold, and 0.22 eV at 300 K. The two states' parabolas cross 1.5 eV up, which is the classical barrier to capture without light. Any error in HSE06's gap passes into these energies.", "At a charge of +1, 0 and −2 at least one starting structure didn't settle, or rearranged the whole cell, and is left out. That near the valence-band top, and at so high a charge, (+2/+1) may not lie in the gap at all, given the error of the correction for the cell's size.", "These further numbers aren't settled. States at a charge of +1 and −2 aren't counted, since the whole cell rearranged. If they are counted, then by r²SCAN's own states, at +2, +1, 0 and −2, (+2/+1) lies 0.10 eV above the valence-band top, (+1/0) lies 0.39 eV above the valence-band top and the uncounted state at a charge of −2 misses being stable by 0.35 eV.", "The remaining notes are on the crystal's structure and ground state.", "The crystal's relaxation moved far from the starting structure."]}, "run_times": {"this_property": ["Our DFT code, r²SCAN single point (16 atoms, 36 k-points): 24 s on 4 vCPUs (AMD EPYC).", "Our DFT code, HSE06 single point with band energies (16 atoms, 54 k-points, bands at 1 k-point): 6.0 min on 16 vCPUs (Intel Xeon).", "Our DFT code, r²SCAN single point with band energies (16 atoms, 54 k-points, bands at 4 k-points): 28 s on 4 vCPUs (AMD EPYC).", "Our DFT code, r²SCAN DFPT Γ-point phonons, permittivity and Born charges with their ground state (16 atoms, 72 k-points, 252-point k-mesh for the density and further k-points of its own for the field's response): 6.7 min on 16 vCPUs (Intel Xeon).", "pydefect, finite-size charge corrections, 15 runs: 2 s each on 4 vCPUs (AMD EPYC), summing to 30 s.", "Its runs, timed or not, include those on the perfect crystal, and any on an element, but not those behind its hull of competing phases."]}}